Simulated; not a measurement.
{"formula": "Zr3TiBi4", "space_group": "Pmmn", "property": "magnetic ground state among collinear orders", "method": {"name": "r²SCAN+rVV10", "program": "dft", "known_error": "On metals with no moment on V to Ni or in an f shell in our tests, it told rightly whether a magnet has a net moment or is an antiferromagnet in 4 of 7, gave moments to 7 of 18 that have no magnetic order, and made weak magnets' moments several times too large. Its competing phases and elements may have used any of our builds. Put on one zero, their energies agreed within 0.13 meV per atom in nine of ten, but about one magnetic run in fifty ended in another state."}, "notes": ["The moments are spins alone, and a site's is that within a sphere whose radius is about 0.4 of its atom's shortest bond.", "A label such as Zr2 counts that element's sites, in the structure's order.", "The values with spin–orbit coupling rest on a further run, with no atom moved and the spins started along c. All the others leave it out.", "r²SCAN+rVV10 can give a metal moments that are too large, or that the real one lacks, and can choose the wrong order."], "caution": "Some of these results are doubtful; see the notes after them.", "values": {"magnetic_order": "antiferromagnetic", "kind_of_order_is_decided_in_this_method": true, "net_moment_μB_per_formula_unit": 0.0, "site_moments_μB": {"Zr2": [0.05, -0.05], "Ti": [0.89, -0.89]}, "with_spin_orbit": {"sizes_of_spin_moments_μB": {"Ti": 0.91}}, "without_it_on_the_same_k_points": {"sizes_of_spin_moments_μB": {"Ti": 0.86}}, "list_of_orders": [{"order": "the ground state's order (spins opposed in all of the Ti–Ti pairs at 5.61 Å, none at 6.31 Å and half at 6.56 Å)", "energy_meV_per_magnetic_atom": -1.4}, {"order": "parallel spins", "energy_meV_per_magnetic_atom": 0}, {"order": "spins opposed in half of the Ti–Ti pairs at 5.61 Å, all at 6.31 Å and 1/4 at 6.56 Å", "energy_meV_per_magnetic_atom": 0.1}, {"order": "spins opposed in all of the Ti–Ti pairs at 5.61 Å, all at 6.31 Å and half at 6.56 Å", "energy_meV_per_magnetic_atom": 3.4}]}, "structure": {"origin_choice": 2, "cell": {"a": 5.622, "b": 11.238, "c": 6.291}, "sites": [["Zr", "2a", 0.25, 0.25, 0.1581], ["Zr", "4e", 0.25, 0.4999, 0.8432], ["Ti", "2b", 0.25, 0.75, 0.1561], ["Bi", "2a", 0.25, 0.25, 0.6817], ["Bi", "2b", 0.25, 0.75, 0.6864], ["Bi", "4e", 0.25, 0.5055, 0.3194]], "relaxed_in": "r²SCAN+rVV10", "starting_structure": "a calculated one from the Alexandria database"}, "ground_state": {"method": "r²SCAN+rVV10", "program": "dft", "energy_above_hull_meV_per_atom": 84}, "notes_on_the_results": {"notes": ["By their coarse meshes of k-points, the list's energies can be several meV off.", "Spins are opposed in all of the Ti–Ti pairs at 5.62 Å and in none at 6.29 Å. The spins form alternating (102) layers, 2.7 Å apart.", "This is the lowest state found from ten collinear starts. The list's distances and energies, per Ti, are from rougher runs with fewer k-points, on the structure relaxed from parallel spins. With the two compared states relaxed and with the full k-points, this state lies 5.7 meV per Ti below parallel spins. The list leaves out further states, from +7.5 up.", "In its magnetic order, a distortion shifts atoms by up to 0.02 Å, which is averaged out in the structure that is given."]}}